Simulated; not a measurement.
{"formula": "Cs3KAu2O", "space_group": "Immm", "property": "Mössbauer parameters", "of": {"nucleus": "197Au"}, "method": {"name": "r²SCAN", "program": "dft", "known_error": "Those of linear gold(I) were 11 to 38% too small, and those of square-planar gold(III) up to 1.9 mm/s off, most of all where the measured one is near zero."}, "notes": ["Spin–orbit coupling is left out, which can move the gradients at and beside Au. In our tests it moved some heavy elements' by next to nothing, and Bi's in Bi₂Se₃ by over half.", "The line was fitted to shifts from −1.47 to +2.45 mm/s, so one outside that range may be further off.", "The remaining notes are on the crystal's structure and ground state.", "In an intermetallic compound, boride, carbide or silicide of a transition metal, the gap in r²SCAN can be too wide as well as too narrow."], "structure": {"cell": {"a": 5.285, "b": 5.765, "c": 18.114}, "sites": [["Cs", "2a", 0, 0, 0], ["Cs", "4j", 0.5, 0, 0.3454], ["K", "2c", 0.5, 0.5, 0], ["Au", "4j", 0.5, 0, 0.1388], ["O", "2d", 0.5, 0, 0.5]], "relaxed_in": "r²SCAN", "starting_structure": "a calculated one from the Alexandria database"}, "values": {"sites": {"Au": {"isomer_shift_mm_per_s": null, "quadrupole_splitting_mm_per_s": -0.24, "Vzz_1e21_V_per_m2": -2.12, "asymmetry": 0.67, "Vzz_axis": "along c (towards a neighbouring Cs)"}}}, "ground_state": {"method": "r²SCAN", "program": "dft", "energy_above_hull_meV_per_atom": 43, "magnetic_order": "none"}, "notes_on_the_results": {"notes": ["The parameters are for atoms at rest. Velocities are for the γ ray of 77.3 keV. The splitting has the sign of eQVzz, for the ground level's tabulated quadrupole moment Q of +547 mb (Stone, IAEA, INDC(NDS)-0833, 2021).", "At Au the isomer shift comes out as +8.12 mm/s.", "By Löwdin's projections in the DFT code, Au's d orbitals hold 9.86 electrons, and dxy + dx²−y² − (dxz + dyz)/2 − dz² is 0.00, with z along the axis of Vzz. These counts move charge from anions to cations, so they compare only between sites with like neighbours, and to about 0.03 electron. A positive imbalance makes Vzz more positive, but uneven p orbitals, which aren't counted, often outweigh it.", "The isomer shift is against a source in Pt, from the density at the nucleus by a straight line that is fitted to the measured shifts of 12 sites. It misses those by nearly a fifth of their range, so the shift isn't given as a value."]}, "run_times": {"this_property": ["r²SCAN single point with electric field gradients (7 atoms, 147 k-points): 17 s on 4 vCPUs (Intel Xeon).", "r²SCAN single point (7 atoms, 147 k-points): 15 s on 4 vCPUs (Intel Xeon).", "Together these used 2.1 vCPU-minutes."]}}